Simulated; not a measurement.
{"material": "Y₂Au on SiGe(001)", "family": "metallic compounds on silicon and germanium", "design": {"semiconductor": "SiGe", "face": "(001)", "contact": "Y2Au"}, "name": "Y₂Au on SiGe(001)", "semiconductor": "SiGe", "semiconductor_face": "(001)", "contact": "Y2Au", "contact_structure": "relaxed from COD 2018284", "contact_space_group": "Pnma", "spin": "none, so any magnetic order is left out", "terminating_element": null, "segregated_element": null, "method": "Periodic cells of alternating semiconductor and contact, each with two interfaces and its own orientation of the contact, which takes the strain. The learned potential PET-MAD chose each cell's endings and arrangement. Our DFT code then relaxed all but the semiconductor's middle in r²SCAN (PAW, 480 eV). A barrier joins r²SCAN's Fermi level to the bulk's HSE06 band edges through the electrostatic potential in that middle, with spin–orbit coupling in the valence edge. It and the interface energy are means of the cell's two interfaces. The interface energy is against the bulk semiconductor and the strained contact, whose strain energy is the learned potential's, at the chemical potentials given, which are in the middle of any range that is left free, and against the pure element for any added atoms. That with no reservoir has each cell at the potentials that favour it least, of those that the two crystals allow. A relaxation has settled once its forces are under 0.12 eV/Å and the next step promises under 0.03 eV, or once they are under 0.35 eV/Å and two steps have gained under 0.03 eV.", "check_against_measurements": {"summary": "This method failed its comparison with measurements on such contacts. Against published barriers of 12 compound contacts on Si and Ge, half of them sputtered nitrides and most with one reading, it was 0.30 eV off (root mean square). The difference between two contacts was 0.36 eV off, which is worse than the 0.26 eV of predicting none, and had the right sign in only 7 of 18 pairs that differ by 0.2 eV or more. Three of the nitrides, including the worst miss, had an amorphous layer at the interface, which the calculation lacks, but it fails without them too. SiGe and interface energies are unchecked. So these values are this method's, and aren't known to be a real contact's.", "properties": {}}, "notes": ["every interface is clean and at 0 K; the search lets the outer 3 to 4 Å of each crystal mix, which for a reactive metal can take up most or all of the contact, as that may be only 11 Å thick", "the search is short and can miss the lowest arrangement, and the barriers have no image lowering or band bending", "the k-mesh is shifted to leave out the zone's centre, so states at a band's very edge aren't sampled; a negative barrier means that the Fermi level lies in the band, and its size is rough", "VASP supplied the band edges' small steps from the k-mesh to the true extrema, and the spin–orbit shift", "SiGe is an ordered crystal, which stands for the alloy with equal parts"], "caution": "Some of these results are doubtful; see the notes after them.", "electron_barrier_eV": 0.22, "hole_barrier_eV": 0.81, "hse06_band_gap_eV": 1.03, "interface_energy_J_per_m2": -0.75, "interface_energy_with_no_reservoir_J_per_m2": -0.63, "values_are": "means over the cells", "cells_without_a_result": 0, "barrier_standard_error_eV": 0.14, "barrier_standard_error_is": "from the 0.14 eV by which such a contact's cells usually scatter", "chemical_potentials_against_the_elements_eV": {"Si": 0.01, "Ge": 0.01, "Y": -0.55, "Au": -1.11}, "cells": [{"contact_face": "(110)", "contact_strains_percent": [0.7, -1.8], "area_angstrom2": 76.9, "formula": "Au12Ge48Si41Y26", "electron_barrier_eV": 0.22, "hole_barrier_eV": 0.81, "interface_energy_J_per_m2": -0.75, "rough_electron_barriers_at_the_semiconductors_upper_and_lower_faces_from_the_field_in_its_middle_eV": [0.29, 0.16], "k_mesh": [4, 4, 1], "largest_force_eV_per_angstrom": 0.058, "relaxation_settled": true, "thickest_mixed_layer_angstrom": 3.4, "contact_atoms": 38, "contact_atoms_over_3.6_angstrom_from_the_semiconductors": 7, "structure_from_the_learned_potential": {"lattice_angstrom": [[3.921, 7.841, 0.0], [-7.841, 3.921, 0.0], [-2.026, 4.009, 36.946]], "species": ["Au", "Au", "Y", "Y", "Au", "Au", "Ge", "Ge", "Y", "Y", "Y", "Y", "Y", "Ge", "Si", "Ge", "Ge", "Ge", "Si", "Si", "Si", "Si", "Si", "Ge", "Ge", "Ge", "Ge", "Ge", "Si", "Si", "Si", "Si", "Si", "Ge", "Ge", "Ge", "Ge", "Ge", "Si", "Si", "Si", "Si", "Si", "Ge", "Ge", "Ge", "Ge", "Ge", "Si", "Si", "Si", "Si", "Si", "Ge", "Ge", "Ge", "Ge", "Ge", "Si", "Si", "Si", "Si", "Si", "Ge", "Ge", "Ge", "Ge", "Ge", "Si", "Si", "Si", "Si", "Si", "Ge", "Ge", "Ge", "Ge", "Ge", "Si", "Si", "Si", "Si", "Si", "Ge", "Ge", "Ge", "Ge", "Ge", "Si", "Si", "Si", "Si", "Si", "Ge", "Ge", "Ge", "Ge", "Ge", "Y", "Y", "Y", "Y", "Y", "Au", "Ge", "Au", "Y", "Ge", "Y", "Au", "Au", "Y", "Y", "Y", "Y", "Au", "Au", "Y", "Y", "Y", "Y", "Au", "Au", "Y", "Y", "Y", "Y"], "cartesian_positions_angstrom": [[-2.284, 6.697, -15.64], [-5.694, 3.609, -14.906], [-0.487, 6.233, -13.493], [-3.074, 9.043, -13.943], [-0.271, 2.379, -13.159], [-0.007, 9.394, -13.309], [2.027, 5.528, -14.36], [-3.48, 6.123, -13.087], [-5.783, 4.12, -11.942], [-2.033, 3.974, -11.356], [1.966, 7.886, -11.608], [-1.952, 7.823, -10.944], [-5.787, 7.869, -11.742], [-3.84, 9.928, -10.737], [0.06, 5.844, -10.59], [0.039, 1.976, -10.46], [-3.953, 2.075, -10.495], [-4.003, 5.911, -10.313], [2.0, 5.859, -9.188], [-2.01, 9.946, -9.06], [-1.962, 1.941, -9.047], [-1.863, 5.822, -8.973], [-5.938, 5.874, -8.953], [-1.96, 7.892, -7.668], [1.979, 3.964, -7.653], [1.94, 7.786, -7.696], [-1.951, 3.874, -7.593], [-5.918, 3.943, -7.55], [0.006, 7.839, -6.267], [-3.928, 3.921, -6.23], [-3.922, 7.847, -6.255], [-0.057, -0.005, -6.237], [0.033, 3.935, -6.244], [-3.921, 1.96, -4.852], [-3.921, 5.881, -4.852], [-3.921, 9.802, -4.852], [0.0, 1.96, -4.852], [0.0, 5.881, -4.852], [1.96, 5.881, -3.465], [-1.96, 1.96, -3.465], [-1.96, 5.881, -3.465], [-1.96, 9.802, -3.465], [-5.881, 5.881, -3.465], [1.96, 7.841, -2.079], [-1.96, 3.921, -2.079], [-1.96, 7.841, -2.079], [-5.881, 3.921, -2.079], [1.96, 3.921, -2.079], [-3.921, 7.841, -0.693], [0.0, 0.0, -0.693], [0.0, 3.921, -0.693], [0.0, 7.841, -0.693], [-3.921, 3.921, -0.693], [-3.921, 9.802, 0.693], [0.0, 1.96, 0.693], [0.0, 5.881, 0.693], [-3.921, 1.96, 0.693], [-3.921, 5.881, 0.693], [-1.96, 5.881, 2.079], [-1.96, 9.802, 2.079], [-5.881, 5.881, 2.079], [1.96, 5.881, 2.079], [-1.96, 1.96, 2.079], [-1.96, 7.841, 3.465], [-5.881, 3.921, 3.465], [1.96, 3.921, 3.465], [1.96, 7.841, 3.465], [-1.96, 3.921, 3.465], [0.0, 3.921, 4.852], [0.0, 7.841, 4.852], [-3.921, 3.921, 4.852], [-3.921, 7.841, 4.852], [0.0, 0.0, 4.852], [0.0, 5.867, 6.222], [-3.908, 1.966, 6.243], [-3.973, 5.894, 6.23], [-3.91, 9.796, 6.255], [0.004, 1.962, 6.263], [-1.996, 5.912, 7.56], [-1.956, 1.916, 7.629], [1.962, 5.839, 7.609], [-1.934, 9.82, 7.664], [-5.879, 5.889, 7.707], [-2.003, 3.954, 8.911], [1.889, 7.765, 8.981], [-1.921, 7.833, 8.997], [-5.86, 7.871, 9.095], [-5.832, 3.924, 9.101], [3.844, 7.734, 10.362], [-0.14, 4.067, 10.381], [-3.796, 7.844, 10.477], [-0.016, 7.809, 10.454], [-3.79, 3.916, 10.512], [-0.224, 1.962, 11.589], [-3.845, 9.746, 11.998], [0.074, 9.686, 11.913], [-0.146, 5.966, 12.054], [-3.73, 5.966, 12.039], [-5.954, 7.821, 12.408], [-5.883, 3.982, 12.504], [2.024, 7.693, 13.13], [-2.036, 3.872, 13.188], [-1.739, 8.196, 13.784], [0.131, 2.042, 14.126], [-4.47, 3.138, 14.99], [-4.433, 8.997, 14.861], [-4.438, 6.014, 14.974], [1.794, 6.98, 16.057], [0.646, 4.3, 15.82], [-2.092, 4.996, 16.312], [-1.74, 9.446, 16.93], [-7.13, 3.846, 15.923], [-2.208, 1.993, 16.299], [-4.267, 8.025, 17.82], [-0.625, 6.981, 17.789], [1.586, 5.136, 19.673], [-6.669, 5.991, 17.767], [-4.199, 4.275, 18.192], [-0.841, 3.758, 19.191], [-5.801, 1.685, 19.974], [-1.195, -0.134, 18.818], [-2.938, 1.823, 20.05], [-2.757, 6.484, 19.864], [-4.604, 7.802, 21.938], [0.055, 6.706, 21.733], [-6.426, 5.285, 20.684], [-3.081, 4.389, 21.849]]}, "structure_relaxed_in_r2scan": {"lattice_angstrom": [[3.921, 7.841, 0.0], [-7.841, 3.921, 0.0], [-2.127, 4.056, 36.948]], "species": ["Au", "Au", "Y", "Y", "Au", "Au", "Ge", "Ge", "Y", "Y", "Y", "Y", "Y", "Ge", "Si", "Ge", "Ge", "Ge", "Si", "Si", "Si", "Si", "Si", "Ge", "Ge", "Ge", "Ge", "Ge", "Si", "Si", "Si", "Si", "Si", "Ge", "Ge", "Ge", "Ge", "Ge", "Si", "Si", "Si", "Si", "Si", "Ge", "Ge", "Ge", "Ge", "Ge", "Si", "Si", "Si", "Si", "Si", "Ge", "Ge", "Ge", "Ge", "Ge", "Si", "Si", "Si", "Si", "Si", "Ge", "Ge", "Ge", "Ge", "Ge", "Si", "Si", "Si", "Si", "Si", "Ge", "Ge", "Ge", "Ge", "Ge", "Si", "Si", "Si", "Si", "Si", "Ge", "Ge", "Ge", "Ge", "Ge", "Si", "Si", "Si", "Si", "Si", "Ge", "Ge", "Ge", "Ge", "Ge", "Y", "Y", "Y", "Y", "Y", "Au", "Ge", "Au", "Y", "Ge", "Y", "Au", "Au", "Y", "Y", "Y", "Y", "Au", "Au", "Y", "Y", "Y", "Y", "Au", "Au", "Y", "Y", "Y", "Y"], "cartesian_positions_angstrom": [[-2.261, 6.59, -15.659], [-5.635, 3.547, -14.888], [-0.484, 6.301, -13.44], [-3.105, 8.94, -14.052], [-0.334, 2.35, -13.181], [-0.151, 9.35, -13.247], [1.978, 5.423, -14.344], [-3.45, 6.056, -13.092], [-5.729, 4.034, -11.926], [-2.003, 3.988, -11.29], [1.986, 7.925, -11.649], [-1.967, 7.805, -10.939], [-5.812, 7.813, -11.765], [-3.871, 9.928, -10.703], [0.096, 5.858, -10.602], [0.059, 1.939, -10.466], [-3.929, 2.064, -10.491], [-4.011, 5.878, -10.3], [1.99, 5.881, -9.171], [-1.996, 9.933, -9.054], [-1.932, 1.951, -9.038], [-1.889, 5.832, -8.933], [-5.938, 5.884, -8.929], [-1.963, 7.888, -7.647], [1.972, 3.973, -7.646], [1.958, 7.806, -7.677], [-1.935, 3.875, -7.577], [-5.913, 3.942, -7.555], [0.005, 7.844, -6.263], [-3.922, 3.916, -6.227], [-3.922, 7.849, -6.253], [-0.04, -0.009, -6.225], [0.036, 3.933, -6.227], [-3.921, 1.96, -4.852], [-3.921, 5.881, -4.852], [-3.921, 9.802, -4.852], [0.0, 1.96, -4.852], [0.0, 5.881, -4.852], [1.96, 5.881, -3.465], [-1.96, 1.96, -3.465], [-1.96, 5.881, -3.465], [-1.96, 9.802, -3.465], [-5.881, 5.881, -3.465], [1.96, 7.841, -2.079], [-1.96, 3.921, -2.079], [-1.96, 7.841, -2.079], [-5.881, 3.921, -2.079], [1.96, 3.921, -2.079], [-3.921, 7.841, -0.693], [0.0, 0.0, -0.693], [0.0, 3.921, -0.693], [0.0, 7.841, -0.693], [-3.921, 3.921, -0.693], [-3.921, 9.802, 0.693], [0.0, 1.96, 0.693], [0.0, 5.881, 0.693], [-3.921, 1.96, 0.693], [-3.921, 5.881, 0.693], [-1.96, 5.881, 2.079], [-1.96, 9.802, 2.079], [-5.881, 5.881, 2.079], [1.96, 5.881, 2.079], [-1.96, 1.96, 2.079], [-1.96, 7.841, 3.465], [-5.881, 3.921, 3.465], [1.96, 3.921, 3.465], [1.96, 7.841, 3.465], [-1.96, 3.921, 3.465], [0.0, 3.921, 4.852], [0.0, 7.841, 4.852], [-3.921, 3.921, 4.852], [-3.921, 7.841, 4.852], [0.0, 0.0, 4.852], [-0.003, 5.875, 6.229], [-3.92, 1.962, 6.234], [-3.96, 5.891, 6.234], [-3.904, 9.805, 6.237], [0.016, 1.962, 6.253], [-1.994, 5.92, 7.579], [-1.958, 1.949, 7.612], [1.969, 5.856, 7.6], [-1.943, 9.826, 7.641], [-5.885, 5.903, 7.694], [-1.988, 3.958, 8.926], [1.917, 7.799, 8.955], [-1.936, 7.858, 8.99], [-5.841, 7.883, 9.075], [-5.84, 3.929, 9.073], [3.851, 7.781, 10.349], [-0.093, 4.076, 10.335], [-3.81, 7.886, 10.472], [-0.007, 7.83, 10.395], [-3.807, 3.938, 10.475], [-0.239, 2.009, 11.566], [-3.852, 9.79, 12.023], [0.0, 9.724, 11.873], [-0.108, 5.984, 11.951], [-3.692, 5.999, 12.014], [-5.96, 7.861, 12.493], [-5.884, 4.052, 12.475], [2.023, 7.808, 13.05], [-2.007, 3.87, 13.188], [-1.714, 8.299, 13.857], [0.184, 2.077, 14.119], [-4.455, 3.089, 14.948], [-4.445, 8.933, 14.972], [-4.413, 5.97, 14.989], [1.722, 6.972, 15.924], [0.673, 4.177, 15.997], [-2.078, 4.992, 16.443], [-1.699, 9.538, 17.042], [-7.159, 3.84, 15.832], [-2.215, 1.98, 16.27], [-4.163, 7.958, 17.859], [-0.577, 6.994, 17.846], [1.58, 4.984, 19.662], [-6.722, 5.837, 17.858], [-4.216, 4.254, 18.239], [-0.937, 3.68, 19.256], [-5.789, 1.696, 20.028], [-1.135, -0.281, 18.725], [-2.88, 1.587, 20.061], [-2.711, 6.403, 19.872], [-4.577, 7.751, 22.003], [-0.02, 6.642, 21.692], [-6.482, 5.25, 20.748], [-3.121, 4.316, 21.845]]}}], "notes_on_the_results": {"notes": ["in its cell the two crystals have mixed, so the interface isn't abrupt: the barrier there is that of the mixed layer found, and not of the contact's own crystal and face, and the interface energy includes the heat of that reaction, as far as this thin cell and short search let it go", "the search could add or remove atoms at the chemical potentials given, as if from a reservoir, and the interface energy includes what that gained; had the two crystals been their only source, with pure elements left over, the same cells would give −0.63 J/m², or less if those elements reacted in turn", "in cell 1 the thin contact has sheared, changed its structure or lost its order, as most atoms in its middle have left its crystal's sites, and the interface energy includes what that gained"]}, "run_times": ["structure search with the learned potential PET-MAD (127 atoms): 447 s on 16 vCPUs (Intel Xeon).", "r²SCAN relaxation in our DFT code (127 atoms): 172 s on 16 vCPUs (AMD EPYC).", "r²SCAN single point in our DFT code (127 atoms): 734 s on 16 vCPUs (AMD EPYC)."]}